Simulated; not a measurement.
{"formula": "LaPtGe3", "space_group": "P2/m", "property": "relaxed structure and formation energy", "method": {"name": "r²SCAN", "program": "dft", "known_error": "On alloys and other crystals with few anions or none in our tests, it missed measured formation enthalpies by 0.05 eV per atom and volumes by 1.5% on average. Its competing phases and elements may have used any of our builds. Put on one zero, their energies agreed within 0.13 meV per atom in nine of ten, but about one magnetic run in fifty ended in another state."}, "notes": ["A learned potential took the relaxation's first steps, and DFT finished it. No distortion of lower symmetry was looked for, except any that an order of spins or orbitals brings, so the crystal may be unstable against one.", "The values with spin–orbit coupling rest on a further run, with no atom moved. All the others leave it out.", "The hull is built from a list of measured and predicted phases of these elements, in the same method. Most of those were relaxed by a learned potential and then loosely by DFT, which in a few left the potential's cell as it was.", "In our tests the cohesive energies of 22 transition metals missed by 0.4 eV per atom on average, and a compound carries its elements' errors in proportion.", "The states at the Fermi level are averaged over about 0.1 eV.", "A label such as Ge1 counts that element's sites, in the structure's order.", "The formation energy is relative to double hcp La, fcc Pt and diamond Ge."], "structure": {"cell": {"a": 4.351, "b": 4.301, "c": 11.436, "beta": 100.71}, "sites": [["La", "2m", 0.1699, 0, 0.3347], ["Pt", "2n", 0.4161, 0.5, 0.7787], ["Ge", "2m", 0.3721, 0, 0.8935], ["Ge", "2n", 0.0428, 0.5, 0.1091], ["Ge", "2n", 0.2782, 0.5, 0.5594]], "relaxed_in": "r²SCAN", "before_relaxation": {"source": "a calculated one from the Alexandria database", "space_group": "P2/m", "cell": {"a": 4.373, "b": 4.314, "c": 11.541, "beta": 100.57}, "sites": [["La", "2m", 0.1709, 0, 0.3347], ["Pt", "2n", 0.4104, 0.5, 0.7762], ["Ge", "2m", 0.37, 0, 0.8932], ["Ge", "2n", 0.0489, 0.5, 0.1093], ["Ge", "2n", 0.2774, 0.5, 0.5587]]}}, "values": {"formation_energy_eV_per_atom": -0.754, "energy_above_hull_meV_per_atom": 54, "cohesive_energy_eV_per_atom": 5.0, "band_gap_eV": 0.0, "states_at_fermi_level_per_eV_per_atom": 0.29, "unenhanced_sommerfeld_coefficient_mJ_per_K2_per_mol_of_atoms": 0.69, "density_g_per_cm3": 8.72, "volume_Å3_per_atom": 21.03, "magnetic_order": "none", "formation_energy_with_spin_orbit_eV_per_atom": -0.747, "band_gap_with_spin_orbit_eV": 0.0, "states_at_fermi_level_with_spin_orbit_per_eV_per_atom": 0.3, "dimensions_of_bonding": 3, "is_polar": false, "nearest_neighbours_Å": {"Ge–Ge": 2.45, "Pt–Ge": 2.46, "La–Ge": 3.18}, "neighbours": {"La": "10 Ge at 3.18 to 3.57 Å and 4 Pt (2 at 3.23 and 2 at 3.40 Å)", "Pt": "5 Ge at 2.46 to 2.57 Å and 4 La (2 at 3.23 and 2 at 3.40 Å)", "Ge1": "3 Ge (1 at 2.48 and 2 at 2.80 Å), 2 Pt at 2.55 Å and 2 La at 3.18 and 3.57 Å [2 more Ge at 3.34 Å]", "Ge2": "3 Ge (1 at 2.45 and 2 at 2.80 Å), 2 Pt at 2.46 and 2.57 Å and 2 La at 3.32 Å", "Ge3": "1 Pt at 2.47 Å, 2 Ge at 2.55 and 2.56 Å and 6 La (4 at 3.28 and 2 at 3.32 Å)"}, "lowest_mixture_of_other_formulas": [{"formula": "LaPtGe2", "space_group": "Cmcm", "share_of_atoms": 0.8, "formation_energy_eV_per_atom": -1.011, "structure_is_by_analogy": true}, {"formula": "Ge", "share_of_atoms": 0.2}], "energy_above_that_mixture_meV_per_atom": 54}, "notes_on_the_results": {"notes": ["Another structure of this formula, one built by analogy with a form of LaNiGe₃, in space group I4mm, lies 43 meV per atom below the crystal. That structure has a formation energy of −0.798 eV per atom and 20.3 Å³ per atom, and is listed with 5 atoms in its primitive cell. On its own mesh of k-points, that structure's gap is zero in r²SCAN.", "No lower state came from starting with parallel spins."]}, "run_times": {"relaxation_and_ground_state": ["The learned potential PET-MAD, first guess at the structure, which DFT may not use (10 atoms): 12 s on 4 vCPUs (Intel Xeon).", "r²SCAN single point, 2 runs (10 atoms): 18 s (144 k-points, light settings) and 24 s (50 k-points, spin-polarised) on 4 vCPUs (Intel Xeon).", "r²SCAN single point, 3 runs (10 atoms): from 6 s to 17 s (both of those: 144 k-points, spin-polarised, light settings) on 16 vCPUs, summing to 39 s.", "r²SCAN relaxation (10 atoms, 210 k-points, 7 steps): 28 s on 16 vCPUs (Intel Xeon).", "r²SCAN single point with band energies (10 atoms, 243 k-points, bands at 323 k-points): 15 s on 16 vCPUs (Intel Xeon).", "r²SCAN single point with density of states (10 atoms, 96 k-points, 768-point k-mesh for the density of states): 15 s on 16 vCPUs (Intel Xeon).", "r²SCAN+SOC single point with density of states (10 atoms, 96 k-points, 768-point k-mesh for the density of states): 55 s on 16 vCPUs (Intel Xeon).", "Together these used 44 vCPU-minutes."]}}